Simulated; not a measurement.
{"formula": "Ca2PaNpO8", "space_group": "P2/m", "property": "Mössbauer parameters", "of": {"nucleus": "237Np"}, "method": {"name": "r²SCAN", "program": "dft", "known_error": "In our tests its isomer shifts missed 6 measured ones by 6 mm/s on average, of a range of 92."}, "notes": ["The parameters are for atoms at rest. They are calculated with harder PAW data than usual. Velocities are for the γ ray of 59.54 keV. The coupling is eQVzz, for the ground level's tabulated quadrupole moment Q of +3886 mb (Stone, IAEA, INDC(NDS)-0833, 2021).", "The isomer shift is against NpAl₂, from the density at the nucleus by a straight line that is fitted to the measured shifts of 6 sites. So few sites, of which only one is in a metal, make the known error itself unsure. The one of Np(VI) was missed by 16 mm/s when it was left out of the fit. We haven't compared this nucleus's calculated couplings with measured ones.", "Spin–orbit coupling is left out, which can move the gradients at and beside Pa and Np. In our tests it moved some heavy elements' by next to nothing, and Bi's in Bi₂Se₃ by over half.", "The remaining notes are on the crystal's structure and ground state.", "Few compounds of Pa have been made, so a missing competing phase is likelier than usual.", "Where empty 5f levels set the gap, that in r²SCAN can be far narrower than a hybrid functional's, and we haven't tested it against measurement.", "With spin–orbit coupling a gap in r²SCAN is usually too narrow, so it needn't be nearer the real one than the gap without."], "structure": {"cell": {"a": 3.841, "b": 7.4, "c": 5.445, "beta": 95.89}, "sites": [["Ca", "2i", 0, 0.2506, 0], ["Pa", "1g", 0.5, 0, 0.5], ["Np", "1h", 0.5, 0.5, 0.5], ["O", "2m", 0.0343, 0, 0.266], ["O", "2n", 0.069, 0.5, 0.2801], ["O", "4o", 0.4509, 0.2685, 0.7222]], "relaxed_in": "r²SCAN", "starting_structure": "a calculated one from the Alexandria database"}, "values": {"sites": {"Np": {"isomer_shift_mm_per_s": -69, "quadrupole_coupling_mm_per_s": -129.65, "Vzz_1e21_V_per_m2": -66.3, "asymmetry": 0.42, "Vzz_axis": "along b"}}}, "ground_state": {"method": "r²SCAN", "program": "dft", "energy_above_hull_meV_per_atom": 64, "magnetic_order": "none"}, "run_times": {"this_property": ["r²SCAN single point with electric field gradients (12 atoms, 264 k-points, 800 eV cutoff): 2.5 min on 4 vCPUs (Intel Xeon)."]}}